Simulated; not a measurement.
{"formula": "BaFeCd2H8", "space_group": "P-3m1", "property": "effective masses", "method": {"name": "r²SCAN without spin–orbit coupling or phonons, as the bare bands' conductivity masses, averaged over each edge's carriers at 300 K", "program": "The DFT code and BoltzTraP2 26.3.1"}, "notes": ["A carrier's mass is the harmonic mean over directions.", "The distance to the next band is the least at one k-point, among the states within 0.1 eV of the edge.", "The remaining notes are on the crystal's structure and ground state.", "The gap in r²SCAN is typically 20 to 30% too narrow, by our tests.", "r²SCAN puts the magnetic metals Cr, Fe and Co too low in energy beside many of their compounds, so this crystal's energy above the hull may be too high."], "caution": "Some of these results are doubtful; see the notes after them.", "values": {"electron_mass_mₑ": 0.73, "electron_masses_by_direction_mₑ": {"in the ab plane": 0.92, "along c": 0.51}, "electron_density_of_states_mass_mₑ": 1.6, "effective_density_of_conduction_states_at_300_K_per_cm3": 5.3e+19, "conduction_bottom_at": "M", "distance_to_the_next_conduction_band_eV": 1.02, "hole_mass_mₑ": 6.8, "hole_masses_by_direction_mₑ": {"in the ab plane": 6.9, "along c": 6.5}, "hole_density_of_states_mass_mₑ": 21, "effective_density_of_valence_states_at_300_K_per_cm3": 2.4e+21, "valence_top_at": "L", "distance_to_the_next_valence_band_eV": 0.0}, "structure": {"cell": {"a": 4.698, "c": 6.891}, "sites": [["Ba", "1a", 0, 0, 0], ["Fe", "1b", 0, 0, 0.5], ["Cd", "2d", "1/3", "2/3", 0.3716], ["H", "2d", "1/3", "2/3", 0.094], ["H", "6i", 0.1504, 0.8496, 0.6421]], "relaxed_in": "r²SCAN", "starting_structure": "a calculated one from the Alexandria database"}, "ground_state": {"method": "r²SCAN", "program": "dft", "energy_above_hull_meV_per_atom": 38, "magnetic_order": "none"}, "notes_on_the_results": {"notes": ["The gap of these bands, 1.75 eV, is well under HSE06's with spin–orbit coupling, 3.08, but HSE06 can overstate the gaps of such compounds, so either may be the nearer."], "on_the_method": {"known_error": "We have no test on bands as narrow as its holes', whose masses depend strongly on the functional, and whose real carriers often hop as small polarons."}}, "run_times": {"this_property": ["r²SCAN single point with band energies, 3 runs (12 atoms, 100 k-points): from 7 s (bands at 1 k-point) to 12 s (bands at 54 k-points) on 4 vCPUs (Intel Xeon), summing to 27 s.", "r²SCAN single point with band energies, 4 runs (12 atoms, 100 k-points): from 6 s (bands at 260 k-points) to 9 s (bands at 320 k-points) on 16 vCPUs (Intel Xeon), summing to 32 s.", "BoltzTraP2, band interpolation and Boltzmann transport (12 atoms, 5 bands, 569 irreducible k-points): 25 s on 4 vCPUs (AMD EPYC).", "Together these used 12 vCPU-minutes."]}}